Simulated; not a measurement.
{"formula": "InAlSb2", "space_group": "I-42d", "property": "surface energy and band edges", "of": {"face": "(1 1 0)", "termination": "Sb, with InAl at 0.09 Å beneath it as cut"}, "method": {"name": "r²SCAN+rVV10 on a slab, with HSE06 for the band edges that are marked so", "program": "dft", "known_error": "In our tests on ten faces, ionisation energies were on average 0.4 eV off in HSE06 and 0.8 in r²SCAN, and up to 1.1 and 1.7 too low (MgO), and seven faces' affinities 0.3 and 0.4 eV off on average, and up to 0.9 and 1.2; the surface energy is untested."}, "notes": ["The band edges are the crystal's own, and leave out the face's states in the gap.", "The cut breaks 3.5 Al–Sb (2.67 Å) and 3.5 In–Sb (2.82 Å) bonds per nm², for the two new faces together.", "The slab is bare and stoichiometric. A learned potential (PET-OMat) chose its cut and starting positions, from which r²SCAN+rVV10 relaxed it, with its middle held. A reconstruction may have been missed.", "The remaining notes are on the crystal's structure and ground state.", "Without spin–orbit coupling, a narrow gap in r²SCAN+rVV10 of a compound of Sb, Te, Hg or Tl can be too wide as well as too narrow.", "With spin–orbit coupling a gap in r²SCAN+rVV10 is usually too narrow, so it needn't be nearer the real one than the gap without."], "structure": {"cell": {"a": 6.335, "c": 12.634}, "sites": [["In", "4a", 0, 0, 0], ["Al", "4b", 0, 0, 0.5], ["Sb", "8d", 0.271, 0.25, 0.125]], "relaxed_in": "r²SCAN+rVV10", "starting_structure": "a calculated one from the Alexandria database", "slab": {"atoms": 40, "thickness_A": 22.4, "surface_cell": {"a": 7.74, "b": 7.74, "gamma": 109.3}}}, "values": {"surface_energy_J_per_m2": 0.65, "ionisation_energy_eV": 4.9, "electron_affinity_eV": 3.8, "ionisation_energy_hse06_eV": 5.03, "electron_affinity_hse06_eV": 3.69, "gap_at_face_eV": 0.96, "empty_surface_states_below_conduction_bottom_eV": 0.13, "tensile_surface_stress_averaged_over_directions_N_per_m": 0.5, "outer_atoms_move_out_from_slab_middle_A": {"Sb": 0.28}}, "ground_state": {"method": "r²SCAN+rVV10", "program": "dft", "energy_above_hull_meV_per_atom": 0, "magnetic_order": "none"}, "notes_on_the_results": {"notes": ["The values leave out spin–orbit coupling, which takes the crystal's gap from 1.09 to 0.89 eV, and can move both band edges."]}, "run_times": {"this_property": ["The learned potential PET-OMat, first guess at the structure, which DFT may not use (8 atoms): 9 s on 4 vCPUs (AMD EPYC).", "The learned potential PET-OMat, screening and relaxations of candidate slabs, 3 runs (at most 128 atoms): from 46 s (1 face) to 4.4 min (13 faces) on 16 vCPUs (AMD EPYC), summing to 6.0 min.", "r²SCAN+rVV10 relaxation in a fixed cell, 6 runs (cell with vacuum): from 23 s (24 atoms, 9 k-points, 5 steps) to 2.2 min (64 atoms, 8 k-points, 7 steps) on 16 vCPUs (AMD EPYC), summing to 5.4 min.", "r²SCAN+rVV10 single point, 10 runs: from 16 s (24 atoms, 16 k-points, cell with vacuum) to 68 s (64 atoms, 10 k-points, cell with vacuum) on 16 vCPUs (AMD EPYC), summing to 5.8 min.", "r²SCAN+rVV10 single point, 6 runs: from 7 s (8 atoms, 4×4×4 k-mesh) to 48 s (16 atoms, 60 k-points) on 4 vCPUs, summing to 2.5 min.", "r²SCAN+rVV10 single point with band energies, 3 runs (cell with vacuum): from 65 s (40 atoms, 9 k-points, bands at 20 k-points) to 2.3 min (64 atoms, 10 k-points, bands at 14 k-points) on 16 vCPUs (AMD EPYC), summing to 4.9 min.", "r²SCAN+rVV10 single point with band energies, 2 runs (8 atoms, bands at 1 k-point): 7 s (75 k-points) and 10 s (32 k-points) on 4 vCPUs.", "HSE06 single point with band energies (8 atoms, 75 k-points, bands at 2 k-points): 31 s on 16 vCPUs (AMD EPYC).", "HSE06 single point, 2 runs (cell with vacuum): 4.2 min (32 atoms, 2 k-points) and 6.0 min (24 atoms, 4 k-points) on 16 vCPUs (AMD EPYC).", "HSE06 single point (48 atoms, 6 k-points, cell with vacuum): 36 min on 32 vCPUs (AMD EPYC).", "Together these used 28 vCPU-hours.", "These runs were for 4 cuts of its faces together."]}}